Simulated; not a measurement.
{"formula": "Ca2Pd3Si5", "space_group": "Ibam", "property": "electric field gradients and quadrupole couplings", "method": {"name": "r²SCAN", "program": "our DFT code", "known_error": "In our tests on 74 crystals, 83 quadrupole couplings of various elements lay typically 10% from the measured ones, and within 25% four times in five, though small ones can be far off."}, "notes": ["The gradients are for atoms at rest. Vzz is the tensor's principal value of largest size. A coupling is the size of eQVzz/h, for the isotope's tabulated quadrupole moment Q (Stone, IAEA, INDC(NDS)-0833, 2021). A site's number counts its element's sites in the structure's order."], "caution": "Some of these results are doubtful; see the notes after them.", "values": {"sites": {"Ca": {"Vzz_1e21_V_per_m2": 1.01, "asymmetry": 0.1, "Vzz_axis": "at 55° to its shortest bond (to Si)", "isotope": "43Ca", "quadrupole_coupling_size_MHz": 0.999, "highest_NQR_line_MHz": 0.214}, "Pd1": {"Vzz_1e21_V_per_m2": -3.37, "asymmetry": 0.91, "isotope": "105Pd", "quadrupole_coupling_size_MHz": 53.8, "highest_NQR_line_MHz": 14.4}, "Pd2": {"Vzz_1e21_V_per_m2": 3.38, "asymmetry": 0.47, "isotope": "105Pd", "quadrupole_coupling_size_MHz": 53.9, "highest_NQR_line_MHz": 15.5}, "Si1": {"Vzz_1e21_V_per_m2": 2.57, "asymmetry": 0.29}, "Si2": {"Vzz_1e21_V_per_m2": -2.63, "asymmetry": 0.56}, "Si3": {"Vzz_1e21_V_per_m2": -2.5, "asymmetry": 0.71}}}, "structure": {"cell": {"a": 10.047, "b": 11.812, "c": 5.805}, "sites": [["Ca", "8j", 0.2347, 0.3714, 0], ["Pd", "4a", 0, 0, 0.25], ["Pd", "8j", 0.1123, 0.6376, 0], ["Si", "4b", 0.5, 0, 0.25], ["Si", "8g", 0, 0.2248, 0.25], ["Si", "8j", 0.15, 0.1133, 0]], "relaxed_in": "r²SCAN", "starting_structure": "a calculated one from the Open Quantum Materials Database"}, "ground_state": {"method": "r²SCAN", "program": "our DFT code", "energy_above_hull_meV_per_atom": 9, "magnetic_order": "none"}, "notes_on_the_results": {"notes": ["Among the atoms of Ca, Vzz lies along 2 different directions.", "The gradient at Pd1 and Pd2 is what is left of large parts that cancel. In our repeats of gradients over 0.3 × 10²¹ V/m² that passed our other checks, our DFT code's and VASP's sizes differed by over a quarter at 3 of 36 sites of Pd and 12 of 55 of Pt.", "At Pd1, Pd2, Si1, Si2 and Si3, a coarser mesh of k-points may change the gradient by up to a quarter, or by 0.04 × 10²¹ V/m² where it is small.", "Where the asymmetry is near 1, Vzz's sign and axis say little."]}, "run_times": {"this_property": ["Our DFT code, r²SCAN single point with electric field gradients, 2 runs (20 atoms): 12 s (288 k-points) and 19 s (576 k-points) on 16 vCPUs (AMD EPYC)."]}}